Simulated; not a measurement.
{"defect": "N in place of O", "place": "0.6 Å into the amorphous SiO₂ from interface 2, monoclinic HfO₂(001) over amorphous SiO₂", "stack": "monoclinic HfO₂(001) on amorphous SiO₂", "series": ["N on the O site in a stack of monoclinic HfO₂(001) on amorphous SiO₂, by its depth at interface 2, monoclinic HfO₂(001) over amorphous SiO₂"], "model": "The clean cell has 267 atoms and is 11.5 × 11.6 Å in the plane. It repeats 13 Å of monoclinic HfO₂ and 14 Å of amorphous SiO₂, with no vacuum. The periodic stack has 13 Å of monoclinic HfO₂(001), at its own lattice, and 14 Å of amorphous SiO₂, with two abrupt interfaces and no hydrogen. The glass was melted and quenched between the crystal's faces, with springs to keep the crystal whole, on the learned potential NEP89, and then annealed on the learned potential PET-MAD, while a restraint kept the layers from polarising along the normal. This one was chosen from 8 that r²SCAN relaxed, by their energies, gaps, built-in fields and odd coordinations. r²SCAN aged it by keeping whichever of 377 local disturbances lowered it, and relaxed its atoms and its period. It is one model of many possible local structures.", "method": "Plane-wave PAW DFT in our DFT code, with waves that fade out about a cutoff of 510 eV and end at 561, the one k-point (¼, ¼, ¼) and 0.01 eV of Gaussian smearing. The meta-GGA r²SCAN and the screened hybrid HSE06 each relaxed all the atoms, at a fixed lattice. The learned potential PET-MAD, which knows no charge, relaxed 48 starts near this site and proposed 19 forms. Rough neutral single points, and then the relaxed states' orbitals, suggested which charges could be stable with the Fermi level between about -0.6 and 6.9 eV on HSE06's scale below. No charge past ±4 was tried, nor past ±2 in a cell that differs from the clean one only by an O atom or an added H. This case is an exception, as its search went on to +5. r²SCAN relaxed the likeliest forms, and some that were built by rule, with the charge +5, +4, +3, +2, +1, 0, −1, −2 or −3. In each charge that it held, it also relaxed any new form among the lowest two that another learned potential found from those forms and 32 or more distortions. That search had two rounds, whose starts and forms are counted together, repeats included. The second had more and other distortions, and handed up to twice as many forms to r²SCAN. In the end each charge's Gaussian was moved across the layers from the defect's centre, by its fitted dipole over that charge and by 4 Å at most. The dipole was fitted again there, and that correction is the one used unless it gave a lower energy. The forms were then ranked again. HSE06 relaxed the lowest of them and further starts, with the charge +5, +4, +3, +2, +1, 0 or −1. Each charge's lowest state was then solved again, in every functional, with a free spin and a search for lower electronic states. A charge counts only if it stays at the defect. Its periodic images are removed by this study's own solution of Komsa and Pasquarello's model, with a Gaussian charge and a fitted dipole between layers of calculated permittivity, lined up at the far atoms. As a check, HSE06 relaxed each state again in a cell of twice the area, without that search. A layer's band edges are calculated apart, in the same functional on a k-mesh, and lined up by the potential at its inner atoms. They are the bulk material's, and lack a thin layer's confinement, though a monolayer's are those of the lone sheet. A crystal's have r²SCAN's shift from spin–orbit coupling, which nothing else has, and a glass's lie in the tails of its bands. No energy has vibrations or temperature.", "known_errors": "Against 10 measured levels of dangling bonds at Si and SiC under SiO₂, HSE06 was 0.58 eV off on average (28% of the gap). That failed our check, as it did no better between like cases than predicting no change. On Si its +1/0 levels were on average 0.31 eV too low (28%), and its 0/−1 levels 0.13 eV too high (12%). On SiC those of a C adatom over a second-layer C, which may not be the measured centre, were 2.01 eV too high (62%). Against 46 measured levels of main-group defects in bulk crystals, placed in the middle of such stacks' channels, HSE06 gave a value for 43, and was 0.13 eV off on average (7% of the gap). That missed our marks, but beat predicting no change between like cases. Against 24 measured levels of transition metals placed likewise, HSE06 was 0.18 eV off on average (13% of the gap). That passed our check. Against 9 measured levels in insulators, which are less surely assigned, HSE06 gave a value for 7, and was 0.54 eV off on average (8% of the insulator's calculated gap), mostly too low. That missed our marks, but beat predicting no change between like cases. Against 36 measured valence offsets at insulators, HSE06 was 0.73 eV off on average (36% of their size), mostly too low. That missed our marks, but beat predicting no change between like cases. HSE06's isotropic hyperfine couplings were a median of 22% from 9 measured ones. That missed our marks, but beat predicting no change between like cases. This stack's HSE06 barrier for holes from monoclinic HfO₂ into amorphous SiO₂, as a mean over its interfaces, is 0.44 eV (43%) under the median of 2 laboratories' measurements. A 4×4 k-mesh moved r²SCAN's formation energies of seven defects by up to 0.03 eV (about 1%) in a stack on Si that is 12 Å wide, and a Si vacancy's by 0.18 eV (about 5%) in one of 11 Å. The search for forms had one round unless the method says two, and it can miss a lower one, above all in a glass. After one round, a harder search put some charge over 0.1 eV lower in r²SCAN in 18 of 70 random defects, by 0.55 eV on average (19% of those formation energies) and up to 1.3. After two, a third round did so in 8 of 50 others, by 0.47 eV on average (23% of those formation energies) and up to 1.0. A state with fewer than two unpaired electrons had our DFT code's light search for lower electronic states, and its standard one lowered none of 180 such states. In 139 defects, VASP's r²SCAN levels on the same structures differed by 0.02 eV on average (0.8% of the first layer's HSE06 gap).", "notes": ["In HSE06 these atoms have left their sites in the clean stack, by up to 8.2 Å: in charge +5 and +4, N268 and O217; in charge +3, O217. The energies and levels of such a charge include that rearrangement.", "In charge +4 and 0 the atoms ended in different forms in HSE06 and r²SCAN, so part of their difference is one of structure.", "In HSE06's charge +5 and +4 the stack has rebonded well beyond the defect, and an atom over 5 Å away has moved by over 1 Å. Its energy and levels include that rearrangement.", "A cell of twice the area moves HSE06's energy of charge +5 by +0.91 eV and +4 by +0.38 eV, so the values aren't converged to better than that.", "The defect may have further levels in its own layer's wider gap, since a charge whose orbital lies in the bands of monoclinic HfO₂ can't be kept on it here.", "In charge +5 it lies 6.4 Å into the amorphous SiO₂ from interface 2, monoclinic HfO₂(001) over amorphous SiO₂.", "In charge +4 it lies 5.4 Å into the amorphous SiO₂ from interface 2, monoclinic HfO₂(001) over amorphous SiO₂."], "conventions": "Edges, levels and orbitals count from each functional's own valence edge of monoclinic HfO₂, where that layer comes nearest to the defect. A formation energy has the Fermi level there, and exchanges atoms with N₂ molecules and O₂ molecules. Atoms keep their numbers in the clean stack. The near atoms' places count from the defect's centre, with z across the layers. Each is at its periodic image nearest that, so a bond may cross the cell's edge. An IAO charge is an atom's charge in our DFT code's intrinsic atomic orbitals. A distortion includes any shift of whole layers against each other, which so small a cell can exaggerate.", "the_site_in_the_clean_stack_in_HSE06": {"atoms": [{"atom": "O139", "bonds_angstrom": ["Si 1.591", "Hf 2.056"], "bond_angles_degrees": [133.9], "iao_charge": -0.88}]}, "band_edges_eV": {"HSE06": {"monoclinic HfO₂": {"valence": 0.0, "conduction": 5.68}, "amorphous SiO₂": {"valence": -0.61, "conduction": 6.86}}, "HISS": {"monoclinic HfO₂": {"valence": 0.0, "conduction": 6.51}, "amorphous SiO₂": {"valence": -0.67, "conduction": 7.87}}, "TASK": {"monoclinic HfO₂": {"valence": 0.0, "conduction": 5.51}, "amorphous SiO₂": {"valence": -0.54, "conduction": 7.95}}, "r²SCAN": {"monoclinic HfO₂": {"valence": 0.0, "conduction": 4.58}, "amorphous SiO₂": {"valence": -0.5, "conduction": 5.86}}, "G₀W₀ from HSE06, in the bulk crystal, on HSE06's scale, with no like correction to the defect's levels": {"known_error": "G₀W₀'s edges aren't shown to be better than the hybrids'. It has no vertex terms or vibrations, its gap of Si is 1.41 eV, or 26% over the 1.12 measured at room temperature, and a start from r²SCAN made seven crystals' gaps 6 to 15% narrower.", "monoclinic HfO₂": {"valence": -0.84, "conduction": 5.76}}}, "lowest held charges as the Fermi level rises through the gap of monoclinic HfO₂": {"HSE06": ["+5", "+4", "+1", "−1"], "HISS": ["+5", "+4", "+1", "0", "−1"], "TASK": ["+5", "+4", "−1"], "r²SCAN": ["+5", "+1", "0", "−1"]}, "charge_transition_levels": [{"charges": "+5/+4", "eV": {"HSE06": 1.74, "HISS": 2.11, "TASK": 1.09, "r²SCAN": 1.07}, "against monoclinic HfO₂": {"in the gap": ["HSE06", "HISS", "TASK", "r²SCAN"]}, "in_HSE06": {"both_charges_can_be_the_lowest": true, "mass_weighted_distortion_angstrom_root_u": 6.0, "from the edges of monoclinic HfO₂, eV": {"over_valence": 1.74, "under_conduction": 3.94}, "from the edges of amorphous SiO₂, eV": {"over_valence": 2.35, "under_conduction": 5.12}, "at the fixed atoms of charge +5": {"vertical_level_eV": 2.74}, "at the fixed atoms of charge +4": {"vertical_level_eV": 0.11}, "eV in a cell of twice the area": 1.22}}, {"charges": "+5/+1", "eV": {"HSE06": 1.8, "HISS": 2.25, "TASK": 1.55, "r²SCAN": 1.05}, "against monoclinic HfO₂": {"in the gap": ["HSE06", "HISS", "TASK", "r²SCAN"]}}, {"charges": "+4/+3", "eV": {"HSE06": 2.77, "HISS": 3.29, "TASK": 3.45, "r²SCAN": 1.99}, "against monoclinic HfO₂": {"in the gap": ["HSE06", "HISS", "TASK", "r²SCAN"]}, "in_HSE06": {"both_charges_can_be_the_lowest": false, "mass_weighted_distortion_angstrom_root_u": 33.3, "note": "The two charges differ in their bonds, so the distortion and any relaxation energy include that rebonding, which may have a barrier.", "from the edges of monoclinic HfO₂, eV": {"over_valence": 2.77, "under_conduction": 2.91}, "from the edges of amorphous SiO₂, eV": {"over_valence": 3.39, "under_conduction": 4.09}, "eV in a cell of twice the area": 2.28}}, {"charges": "+4/+1", "eV": {"HSE06": 1.82, "HISS": 2.3, "TASK": 1.7, "r²SCAN": 1.04}, "against monoclinic HfO₂": {"in the gap": ["HSE06", "HISS", "TASK", "r²SCAN"]}, "in_HSE06": {"both_charges_can_be_the_lowest": true, "mass_weighted_distortion_angstrom_root_u": 36.9, "note": "The two charges differ in their bonds, so the distortion and any relaxation energy include that rebonding, which may have a barrier.", "from the edges of monoclinic HfO₂, eV": {"over_valence": 1.82, "under_conduction": 3.86}, "from the edges of amorphous SiO₂, eV": {"over_valence": 2.44, "under_conduction": 5.04}, "eV in a cell of twice the area": 1.69}}, {"charges": "+3/+2", "eV": {"HSE06": 1.2, "HISS": 1.57, "TASK": 0.78, "r²SCAN": 0.37}, "against monoclinic HfO₂": {"in the gap": ["HSE06", "HISS", "TASK", "r²SCAN"]}, "in_HSE06": {"both_charges_can_be_the_lowest": false, "mass_weighted_distortion_angstrom_root_u": 19.9, "note": "The two charges differ in their bonds, so the distortion and any relaxation energy include that rebonding, which may have a barrier.", "from the edges of monoclinic HfO₂, eV": {"over_valence": 1.2, "under_conduction": 4.48}, "from the edges of amorphous SiO₂, eV": {"over_valence": 1.81, "under_conduction": 5.66}, "at the fixed atoms of charge +3": {"vertical_level_eV": 3.8, "relaxation_energy_eV": 2.59}, "eV in a cell of twice the area": 1.27}}, {"charges": "+2/+1", "eV": {"HSE06": 1.49, "HISS": 2.03, "TASK": 0.87, "r²SCAN": 0.76}, "against monoclinic HfO₂": {"in the gap": ["HSE06", "HISS", "TASK", "r²SCAN"]}, "in_HSE06": {"both_charges_can_be_the_lowest": false, "mass_weighted_distortion_angstrom_root_u": 3.3, "from the edges of monoclinic HfO₂, eV": {"over_valence": 1.49, "under_conduction": 4.19}, "from the edges of amorphous SiO₂, eV": {"over_valence": 2.11, "under_conduction": 5.37}, "at the fixed atoms of charge +2": {"vertical_level_eV": 3.18, "relaxation_energy_eV": 1.69}, "eV in a cell of twice the area": 1.52}}, {"charges": "+1/0", "eV": {"HSE06": 2.52, "HISS": 3.07, "TASK": 1.54, "r²SCAN": 1.57}, "against monoclinic HfO₂": {"in the gap": ["HSE06", "HISS", "TASK", "r²SCAN"]}, "in_HSE06": {"both_charges_can_be_the_lowest": false, "mass_weighted_distortion_angstrom_root_u": 9.0, "note": "The two charges differ in their bonds, so the distortion and any relaxation energy include that rebonding, which may have a barrier.", "from the edges of monoclinic HfO₂, eV": {"over_valence": 2.52, "under_conduction": 3.16}, "from the edges of amorphous SiO₂, eV": {"over_valence": 3.13, "under_conduction": 4.34}, "eV in a cell of twice the area": 2.54}}, {"charges": "+1/−1", "eV": {"HSE06": 2.47, "HISS": 3.1, "TASK": 1.54, "r²SCAN": 1.64}, "against monoclinic HfO₂": {"in the gap": ["HSE06", "HISS", "TASK", "r²SCAN"]}, "in_HSE06": {"both_charges_can_be_the_lowest": true, "mass_weighted_distortion_angstrom_root_u": 11.7, "note": "The two charges differ in their bonds, so the distortion and any relaxation energy include that rebonding, which may have a barrier.", "from the edges of monoclinic HfO₂, eV": {"over_valence": 2.47, "under_conduction": 3.21}, "from the edges of amorphous SiO₂, eV": {"over_valence": 3.08, "under_conduction": 4.39}, "eV in a cell of twice the area": 2.47}}, {"charges": "0/−1", "eV": {"HSE06": 2.42, "HISS": 3.13, "TASK": 1.54, "r²SCAN": 1.7}, "against monoclinic HfO₂": {"in the gap": ["HSE06", "HISS", "TASK", "r²SCAN"]}, "in_HSE06": {"both_charges_can_be_the_lowest": false, "mass_weighted_distortion_angstrom_root_u": 5.2, "note": "The two charges differ in their bonds, so the distortion and any relaxation energy include that rebonding, which may have a barrier.", "from the edges of monoclinic HfO₂, eV": {"over_valence": 2.42, "under_conduction": 3.26}, "from the edges of amorphous SiO₂, eV": {"over_valence": 3.04, "under_conduction": 4.44}, "at the fixed atoms of charge 0": {"vertical_level_eV": 3.87, "relaxation_energy_eV": 1.45}, "at the fixed atoms of charge −1": {"vertical_level_eV": 0.43, "relaxation_energy_eV": 1.99}, "eV in a cell of twice the area": 2.39}}], "U = E(q+1) + E(q−1) − 2E(q), in eV, by q": {"+4": {"HSE06": 1.03, "HISS": 1.17, "TASK": 2.37, "r²SCAN": 0.93}, "+3": {"HSE06": -1.57, "HISS": -1.72, "TASK": -2.67, "r²SCAN": -1.62}, "+2": {"HSE06": 0.29, "HISS": 0.46, "TASK": 0.09, "r²SCAN": 0.39}, "+1": {"HSE06": 1.03, "HISS": 1.04, "TASK": 0.67, "r²SCAN": 0.81}, "0": {"HSE06": -0.1, "HISS": 0.05, "TASK": 0.0, "r²SCAN": 0.13}}, "charge_states": [{"charge": "+5", "formation_energy_eV": {"HSE06": -4.44, "HISS": -6.61, "r²SCAN": -0.54}, "in_HSE06": {"net_spin_moment_mu_B": 0, "atoms": [{"atom": "N268", "bonds_angstrom": {"O217": 1.068}, "iao_charge": 0.54}, {"atom": "Hf1", "bonds_angstrom": {"O127": 1.971, "O252": 1.982, "O115": 2.009, "O258": 2.109, "O103": 2.121}, "iao_charge": 1.6, "iao_charge_in_the_clean_stack": 1.62}, {"atom": "O217", "bonds_angstrom": {"N268": 1.068}, "iao_charge": 0.23, "iao_charge_in_the_clean_stack": -0.85}, {"atom": "Hf4", "bonds_angstrom": {"O131": 1.918, "O126": 1.984, "O120": 2.043, "O203": 2.195, "O209": 2.294, "O101": 2.321}, "iao_charge": 1.58, "iao_charge_in_the_clean_stack": 1.6}, {"atom": "O137", "bonds_angstrom": {"Si180": 1.669, "Si172": 1.7, "Hf10": 2.5}, "bond_angles_degrees": [89.4, 115.6, 149.6], "iao_charge": -0.89, "iao_charge_in_the_clean_stack": -0.87}, {"atom": "Hf6", "bonds_angstrom": {"O204": 1.924, "O123": 1.982, "O91": 2.063, "O115": 2.124, "O223": 2.182, "O110": 2.216}, "iao_charge": 1.54, "iao_charge_in_the_clean_stack": 1.56}, {"atom": "O252", "bonds_angstrom": {"Si169": 1.628, "Hf1": 1.982}, "bond_angles_degrees": [134.6], "iao_charge": -0.87, "iao_charge_in_the_clean_stack": -0.88}, {"atom": "Hf9", "bonds_angstrom": {"O107": 1.988, "O128": 2.015, "O100": 2.061, "O120": 2.155, "O243": 2.174, "O209": 2.244}, "iao_charge": 1.63, "iao_charge_in_the_clean_stack": 1.59}], "new_bonds_angstrom": {"O137–Si172": 1.7, "Si180–O203": 1.72, "O217–N268": 1.07}, "broken_bonds_angstrom": {"Hf1–O217": 9.11, "Hf4–O137": 3.86, "Hf6–O252": 3.81, "Hf9–O217": 9.1, "Si180–O217": 5.59}, "largest_move_of_a_host_atom_angstrom": {"within 5 Å": 7.98, "beyond": 1.4}, "localised_orbitals": [{"eV": 0.81, "spin": "both", "filling": 0.0, "share_on_the_near_atoms": 0.99, "largest_shares": {"N268": 0.57, "O217": 0.37}}, {"eV": 1.23, "spin": "both", "filling": 0.0, "share_on_the_near_atoms": 0.98, "largest_shares": {"N268": 0.55, "O217": 0.33}}], "included_correction_for_periodic_images_eV": 1.7, "near_atoms_angstrom": {"O137": [0.85, -0.95, 0.07], "Si172": [-0.52, -1.81, -0.44], "O252": [0.1, 1.93, 0.13], "O230": [-1.77, -1.02, -0.98], "Si180": [2.3, -0.19, -0.29], "Hf1": [-0.82, 1.35, 1.8], "O127": [-0.09, -0.35, 2.48], "Si169": [-0.4, 2.45, -1.32], "O258": [-2.59, 0.98, 0.72], "O193": [-0.98, -2.53, 0.96], "O200": [0.22, 1.53, -2.48], "O144": [2.4, 0.42, -1.74], "O209": [2.86, 0.67, 0.94], "O229": [0.06, -2.81, -1.53], "Hf10": [0.82, -2.22, 2.22], "Si177": [1.75, 1.32, -2.96], "O203": [3.42, -1.47, -0.09], "O103": [-2.13, 0.97, 3.41], "O115": [-0.46, 2.97, 2.93], "O101": [2.48, -1.41, 3.19], "O100": [2.03, 1.96, 3.76], "Hf9": [3.36, 2.43, 2.25], "Hf4": [4.29, -0.88, 1.84], "O204": [-2.74, 3.89, 1.27], "O128": [2.23, 4.09, 2.43], "O120": [4.17, 0.66, 3.17], "O223": [0.14, 5.36, 0.72], "Hf6": [-1.33, 4.78, 2.22], "O131": [-5.4, -0.5, 1.21], "O243": [4.53, 3.52, 0.78], "O126": [4.53, -2.76, 2.41], "O123": [-2.29, -5.0, 2.49], "O91": [-2.32, 4.42, 4.0], "O110": [0.4, 5.54, 3.38], "O107": [4.68, 3.2, 3.52], "O217": [3.39, -3.33, -4.79], "N268": [3.12, -3.59, -5.79]}}, "change of HSE06's formation energy in a cell of twice the area, eV": 0.91}, {"charge": "+4", "formation_energy_eV": {"HSE06": -2.69, "HISS": -4.49, "r²SCAN": 0.52}, "in_HSE06": {"net_spin_moment_mu_B": 1, "atoms": [{"atom": "N268", "bonds_angstrom": {"O217": 1.139}, "iao_charge": 0.11}, {"atom": "O217", "bonds_angstrom": {"N268": 1.139}, "iao_charge": -0.09, "iao_charge_in_the_clean_stack": -0.85}, {"atom": "Hf1", "bonds_angstrom": {"O127": 1.972, "O252": 1.976, "O115": 2.013, "O258": 2.105, "O103": 2.126}, "iao_charge": 1.59, "iao_charge_in_the_clean_stack": 1.62}, {"atom": "Hf4", "bonds_angstrom": {"O131": 1.918, "O126": 1.985, "O120": 2.047, "O203": 2.171, "O209": 2.295, "O101": 2.322}, "iao_charge": 1.58, "iao_charge_in_the_clean_stack": 1.6}, {"atom": "O137", "bonds_angstrom": {"Si180": 1.673, "Si172": 1.704, "Hf10": 2.479}, "bond_angles_degrees": [89.9, 116.0, 148.8], "iao_charge": -0.89, "iao_charge_in_the_clean_stack": -0.87}, {"atom": "Hf6", "bonds_angstrom": {"O204": 1.922, "O123": 1.983, "O91": 2.067, "O115": 2.125, "O223": 2.171, "O110": 2.217}, "iao_charge": 1.54, "iao_charge_in_the_clean_stack": 1.56}, {"atom": "O252", "bonds_angstrom": {"Si169": 1.633, "Hf1": 1.976}, "bond_angles_degrees": [134.6], "iao_charge": -0.87, "iao_charge_in_the_clean_stack": -0.88}, {"atom": "Hf9", "bonds_angstrom": {"O107": 1.992, "O128": 2.014, "O100": 2.064, "O120": 2.155, "O243": 2.17, "O209": 2.234}, "iao_charge": 1.63, "iao_charge_in_the_clean_stack": 1.59}], "new_bonds_angstrom": {"O137–Si172": 1.7, "Si180–O203": 1.71, "O217–N268": 1.14}, "broken_bonds_angstrom": {"Hf1–O217": 9.24, "Hf4–O137": 3.85, "Hf6–O252": 3.81, "Hf9–O217": 8.39, "Si180–O217": 5.83}, "largest_move_of_a_host_atom_angstrom": {"within 5 Å": 8.26, "beyond": 1.4}, "hirshfeld_spins": {"N268": 0.61, "O217": 0.34}, "hyperfine_couplings_MHz": [{"atom": "O217", "isotope": "O-17", "isotropic": -26.2, "principal_values": [-162.2, 37.1, 46.7]}, {"atom": "N268", "isotope": "N-14", "isotropic": 17.1, "principal_values": [-23.1, -21.1, 95.6]}, {"atom": "O132", "isotope": "O-17", "isotropic": -3.6, "principal_values": [-5.2, -2.8, -2.8]}, {"atom": "O250", "isotope": "O-17", "isotropic": -2.2, "principal_values": [-3.5, -1.6, -1.5]}], "localised_orbitals": [{"eV": 2.07, "spin": "up", "filling": 1.0, "share_on_the_near_atoms": 0.99, "largest_shares": {"N268": 0.58, "O217": 0.38}}], "included_correction_for_periodic_images_eV": 0.8, "near_atoms_angstrom": {"O137": [0.85, -0.95, 0.08], "Si172": [-0.54, -1.79, -0.44], "O252": [0.1, 1.93, 0.14], "O230": [-1.78, -0.99, -0.98], "Si180": [2.3, -0.19, -0.3], "Hf1": [-0.82, 1.35, 1.79], "O127": [-0.1, -0.34, 2.48], "Si169": [-0.39, 2.45, -1.33], "O193": [-1.0, -2.51, 0.95], "O258": [-2.6, 0.99, 0.72], "O200": [0.22, 1.52, -2.48], "O144": [2.4, 0.41, -1.74], "O209": [2.85, 0.68, 0.95], "O229": [0.04, -2.8, -1.52], "Hf10": [0.81, -2.22, 2.21], "Si177": [1.75, 1.3, -2.98], "O203": [3.42, -1.47, -0.07], "O103": [-2.14, 0.98, 3.41], "O115": [-0.47, 2.98, 2.93], "O101": [2.47, -1.4, 3.19], "O100": [2.02, 1.96, 3.76], "Hf9": [3.35, 2.43, 2.25], "Hf4": [4.28, -0.88, 1.83], "O204": [-2.75, 3.9, 1.27], "O128": [2.22, 4.09, 2.43], "O120": [4.17, 0.66, 3.17], "O223": [0.13, 5.35, 0.72], "Hf6": [-1.33, 4.78, 2.22], "O131": [-5.4, -0.5, 1.22], "O243": [4.52, 3.53, 0.78], "O126": [4.53, -2.76, 2.42], "O123": [-2.29, -4.99, 2.49], "O91": [-2.32, 4.43, 4.0], "O110": [0.4, 5.55, 3.37], "O107": [4.67, 3.21, 3.52], "N268": [3.45, -3.1, -4.8], "O217": [3.11, -4.15, -4.51]}}, "change of HSE06's formation energy in a cell of twice the area, eV": 0.38, "higher_forms_without_the_electronic_search": {"r²SCAN": [{"eV_higher": 1.63, "net_spin_moment_mu_B": 1, "new_bonds_angstrom": {"Si172–N268": 1.92, "Si180–O203": 1.72, "O217–N268": 1.15}, "broken_bonds_angstrom": {"Hf1–O217": 4.79, "Hf3–O107": 3.13, "Hf4–O137": 3.54, "Hf5–O239": 3.06, "Hf6–O252": 3.77, "Hf9–O217": 6.56, "Si180–O217": 3.25}}, {"eV_higher": 1.78, "net_spin_moment_mu_B": 1, "new_bonds_angstrom": {"Hf1–N268": 2.44, "O137–N268": 1.42, "Si172–O217": 1.7, "Si180–O203": 1.66, "O217–N268": 1.31}, "broken_bonds_angstrom": {"Hf1–O217": 3.23, "Hf4–O137": 3.53, "Hf5–O239": 2.95, "Hf6–O252": 3.03, "Hf9–O217": 5.92, "Si180–O217": 3.46}}]}}, {"charge": "+3", "formation_energy_eV": {"HSE06": 0.08, "HISS": -1.21, "r²SCAN": 2.52}, "in_HSE06": {"net_spin_moment_mu_B": 0, "atoms": [{"atom": "N268", "bonds_angstrom": {"O217": 1.206, "Si172": 1.806, "Hf1": 2.403}, "bond_angles_degrees": [105.3, 120.0, 131.7], "iao_charge": -0.14}, {"atom": "Hf1", "bonds_angstrom": {"O127": 1.984, "O252": 1.992, "O258": 2.09, "O115": 2.095, "O103": 2.175, "N268": 2.403}, "iao_charge": 1.57, "iao_charge_in_the_clean_stack": 1.62}, {"atom": "O217", "bonds_angstrom": {"N268": 1.206}, "iao_charge": -0.2, "iao_charge_in_the_clean_stack": -0.85}, {"atom": "Hf4", "bonds_angstrom": {"O131": 1.905, "O126": 1.991, "O120": 2.07, "O203": 2.214, "O209": 2.253, "O101": 2.385}, "iao_charge": 1.6, "iao_charge_in_the_clean_stack": 1.6}, {"atom": "O137", "bonds_angstrom": {"Si180": 1.607, "Hf10": 2.139}, "bond_angles_degrees": [143.3], "iao_charge": -0.89, "iao_charge_in_the_clean_stack": -0.87}, {"atom": "Hf6", "bonds_angstrom": {"O204": 1.925, "O123": 2.012, "O91": 2.066, "O115": 2.121, "O223": 2.15, "O110": 2.251}, "iao_charge": 1.55, "iao_charge_in_the_clean_stack": 1.56}, {"atom": "O252", "bonds_angstrom": {"Si169": 1.637, "Hf1": 1.992}, "bond_angles_degrees": [133.4], "iao_charge": -0.88, "iao_charge_in_the_clean_stack": -0.88}, {"atom": "Hf9", "bonds_angstrom": {"O107": 1.986, "O128": 2.033, "O100": 2.067, "O209": 2.146, "O243": 2.153, "O120": 2.19}, "iao_charge": 1.61, "iao_charge_in_the_clean_stack": 1.59}], "new_bonds_angstrom": {"Hf1–N268": 2.4, "Si172–N268": 1.81, "Si180–O203": 1.71, "O217–N268": 1.21}, "broken_bonds_angstrom": {"Hf1–O217": 3.18, "Hf4–O137": 3.31, "Hf6–O252": 3.49, "Hf9–O217": 5.86, "Si180–O217": 3.42}, "largest_move_of_a_host_atom_angstrom": {"within 5 Å": 3.55, "beyond": 0.44}, "localised_orbitals": [{"eV": -0.24, "spin": "both", "filling": 1.0, "share_on_the_near_atoms": 0.81, "largest_shares": {"O217": 0.36, "N268": 0.27}}, {"eV": 2.97, "spin": "both", "filling": 0.0, "share_on_the_near_atoms": 0.96, "largest_shares": {"N268": 0.47, "O217": 0.34}}], "included_correction_for_periodic_images_eV": 0.62, "near_atoms_angstrom": {"N268": [-0.66, -0.26, -0.17], "O217": [-0.7, 0.16, -1.31], "O137": [1.39, -1.08, 0.41], "Hf1": [-0.75, 1.27, 1.67], "O252": [0.05, 2.27, 0.14], "Si172": [-1.07, -2.02, -0.3], "O127": [-0.05, -0.39, 2.51], "Si180": [2.55, -0.2, -0.29], "O258": [-2.6, 1.0, 0.74], "O144": [2.33, 0.5, -1.69], "Si169": [-0.47, 2.6, -1.37], "O229": [-0.12, -2.71, -1.36], "O193": [-1.02, -2.68, 1.16], "Hf10": [0.92, -2.21, 2.16], "O200": [0.37, 1.97, -2.58], "O230": [-2.62, -1.95, -0.65], "O209": [3.18, 0.75, 0.87], "Si177": [1.84, 1.45, -2.94], "O203": [3.82, -1.33, -0.3], "O103": [-2.07, 0.93, 3.37], "O115": [-0.49, 2.94, 2.91], "O101": [2.55, -1.41, 3.23], "O100": [2.05, 1.92, 3.72], "Hf9": [3.39, 2.41, 2.22], "Hf4": [4.39, -0.91, 1.8], "O204": [-2.8, 3.94, 1.19], "O128": [2.23, 4.07, 2.39], "O120": [4.23, 0.63, 3.17], "Hf6": [-1.35, 4.74, 2.18], "O131": [-5.25, -0.64, 1.29], "O223": [0.1, 5.43, 0.75], "O243": [4.47, 3.52, 0.72], "O126": [4.48, -2.82, 2.35], "O123": [-2.35, -5.03, 2.46], "O91": [-2.32, 4.4, 3.97], "O110": [0.39, 5.53, 3.37], "O107": [4.7, 3.19, 3.49]}}, "change of HSE06's formation energy in a cell of twice the area, eV": -0.11, "higher_forms_without_the_electronic_search": {"HSE06": [{"eV_higher": 0.05, "net_spin_moment_mu_B": 2, "new_bonds_angstrom": {"Hf2–O230": 2.61, "Si172–N268": 1.74, "Si180–O203": 1.72, "O217–N268": 1.21}, "broken_bonds_angstrom": {"Hf1–O217": 4.64, "Hf3–O107": 3.15, "Hf4–O137": 3.25, "Hf5–O239": 3.02, "Hf6–O252": 3.76, "Hf9–O217": 6.45, "Si180–O217": 3.25}}], "r²SCAN": [{"eV_higher": 0.02, "net_spin_moment_mu_B": 2, "new_bonds_angstrom": {"Hf2–O230": 2.58, "Si172–N268": 1.75, "Si180–O203": 1.72, "O217–N268": 1.22}, "broken_bonds_angstrom": {"Hf1–O217": 4.62, "Hf3–O107": 3.14, "Hf4–O137": 3.26, "Hf5–O239": 3.03, "Hf6–O252": 3.77, "Hf9–O217": 6.43, "Si180–O217": 3.23}}, {"eV_higher": 0.18, "net_spin_moment_mu_B": 0, "new_bonds_angstrom": {"O127–N268": 1.45, "O137–N268": 1.46, "Si172–N268": 1.84}, "broken_bonds_angstrom": {"Hf4–O137": 3.45}}, {"eV_higher": 0.4, "net_spin_moment_mu_B": 0, "new_bonds_angstrom": {"Hf2–O230": 2.64, "Si172–N268": 1.85, "Si180–O203": 1.72, "O217–N268": 1.21}, "broken_bonds_angstrom": {"Hf1–O217": 4.69, "Hf3–O107": 3.13, "Hf4–O137": 3.37, "Hf5–O239": 3.02, "Hf6–O252": 3.71, "Hf9–O217": 6.49, "Si180–O217": 3.23}}, {"eV_higher": 0.47, "net_spin_moment_mu_B": 2, "new_bonds_angstrom": {"Hf1–N268": 2.29, "Si172–O217": 1.7, "Si180–O203": 1.7, "O217–N268": 1.26}, "broken_bonds_angstrom": {"Hf1–O217": 3.41, "Hf4–O137": 3.02, "Hf5–O239": 2.95, "Hf9–O217": 5.97, "Si180–O217": 3.33}}]}}, {"charge": "+2", "formation_energy_eV": {"HSE06": 1.28, "HISS": 0.36, "r²SCAN": 2.89}, "in_HSE06": {"net_spin_moment_mu_B": 1, "atoms": [{"atom": "N268", "bonds_angstrom": {"O137": 1.373, "Si172": 1.799, "Hf1": 2.387}, "bond_angles_degrees": [103.3, 111.6, 128.1], "iao_charge": -0.34}, {"atom": "Hf4", "bonds_angstrom": {"O131": 1.921, "O203": 1.986, "O126": 2.018, "O209": 2.143, "O120": 2.164, "O101": 2.532}, "iao_charge": 1.59, "iao_charge_in_the_clean_stack": 1.6}, {"atom": "O137", "bonds_angstrom": {"N268": 1.373, "Si180": 1.744, "Hf10": 2.592}, "bond_angles_degrees": [97.1, 107.7, 127.7], "iao_charge": -0.46, "iao_charge_in_the_clean_stack": -0.87}], "new_bonds_angstrom": {"Hf1–N268": 2.39, "O137–N268": 1.37, "Si172–N268": 1.8}, "broken_bonds_angstrom": {"Hf4–O137": 3.64}, "largest_move_of_a_host_atom_angstrom": {"within 5 Å": 1.05, "beyond": 0.45}, "hirshfeld_spins": {"N268": 0.65, "O137": 0.17}, "hyperfine_couplings_MHz": [{"atom": "N268", "isotope": "N-14", "isotropic": 35.2, "principal_values": [-5.5, -3.9, 115.1]}, {"atom": "O137", "isotope": "O-17", "isotropic": -17.4, "principal_values": [-77.9, 11.2, 14.4]}, {"atom": "O127", "isotope": "O-17", "isotropic": -13.3, "principal_values": [-31.8, -4.2, -3.9]}, {"atom": "Si172", "isotope": "Si-29", "isotropic": 27.5, "principal_values": [26.3, 27.7, 28.4]}], "localised_orbitals": [{"eV": 2.54, "spin": "down", "filling": 0.0, "share_on_the_near_atoms": 0.96, "largest_shares": {"N268": 0.62, "O137": 0.15}}], "included_correction_for_periodic_images_eV": 0.28, "near_atoms_angstrom": {"N268": [0.0, -0.32, 0.04], "O137": [1.3, -0.74, 0.15], "Si172": [-0.9, -1.84, -0.32], "Hf1": [-0.53, 1.35, 1.65], "Si180": [2.33, 0.66, 0.01], "O217": [1.52, 1.63, 1.04], "O127": [0.04, -0.45, 2.5], "O258": [-2.44, 0.99, 0.65], "O200": [0.2, 1.93, -2.0], "O229": [0.01, -2.56, -1.4], "O230": [-2.41, -1.61, -0.71], "O193": [-0.95, -2.63, 1.09], "O144": [2.47, 0.93, -1.54], "O252": [-0.59, 2.99, 0.39], "Si169": [-0.75, 2.97, -1.23], "Hf10": [0.96, -2.27, 2.22], "Si177": [1.65, 1.7, -2.71], "O209": [3.74, 0.77, 0.77], "O203": [3.76, -1.62, 0.04], "O101": [2.6, -1.46, 3.21], "Hf4": [4.58, -0.95, 1.72], "O131": [-5.05, -0.7, 1.21], "O120": [4.23, 0.6, 3.19], "O126": [4.65, -2.84, 2.45]}}, "change of HSE06's formation energy in a cell of twice the area, eV": -0.05, "higher_forms_without_the_electronic_search": {"r²SCAN": [{"eV_higher": 0.55, "net_spin_moment_mu_B": 1, "new_bonds_angstrom": {"Hf1–N268": 2.21, "O127–N268": 1.39, "Si172–N268": 1.78}}, {"eV_higher": 0.63, "net_spin_moment_mu_B": 1, "new_bonds_angstrom": {"Hf1–N268": 2.33, "Si172–N268": 1.77, "Si180–O203": 1.79, "O217–N268": 1.32}, "broken_bonds_angstrom": {"Hf1–O217": 3.22, "Hf6–O252": 3.26, "Hf9–O217": 4.68}}, {"eV_higher": 0.69, "net_spin_moment_mu_B": 1, "new_bonds_angstrom": {"Hf1–O100": 2.36, "Hf1–N268": 2.38, "Si172–N268": 1.86, "O258–N268": 1.41}, "broken_bonds_angstrom": {"Hf1–O258": 3.06, "Hf4–O137": 3.05}}, {"eV_higher": 0.92, "net_spin_moment_mu_B": 1, "new_bonds_angstrom": {"Hf1–N268": 2.21, "Si169–O217": 2.07, "Si172–N268": 1.74, "Si180–O203": 1.71, "O217–N268": 1.32}, "broken_bonds_angstrom": {"Hf1–O217": 3.02, "Hf4–O137": 2.91, "Hf6–O252": 3.37, "Hf9–O217": 5.78, "Si180–O217": 3.58}}, {"eV_higher": 3.26, "net_spin_moment_mu_B": 1, "new_bonds_angstrom": {"O127–N268": 1.45, "O137–N268": 1.46, "Si172–N268": 1.83}, "broken_bonds_angstrom": {"Hf4–O137": 3.42}}]}}, {"charge": "+1", "formation_energy_eV": {"HSE06": 2.78, "HISS": 2.4, "r²SCAN": 3.65}, "in_HSE06": {"net_spin_moment_mu_B": 0, "atoms": [{"atom": "N268", "bonds_angstrom": {"O137": 1.529, "Si172": 1.713, "Hf1": 2.202}, "bond_angles_degrees": [96.6, 107.5, 128.3], "iao_charge": -0.68}, {"atom": "Hf4", "bonds_angstrom": {"O131": 1.922, "O203": 1.973, "O126": 2.028, "O209": 2.126, "O120": 2.176, "O101": 2.507}, "iao_charge": 1.58, "iao_charge_in_the_clean_stack": 1.6}, {"atom": "O137", "bonds_angstrom": {"N268": 1.529, "Si180": 1.684, "Hf10": 2.335}, "bond_angles_degrees": [96.7, 106.1, 136.6], "iao_charge": -0.57, "iao_charge_in_the_clean_stack": -0.87}], "new_bonds_angstrom": {"Hf1–N268": 2.2, "O137–N268": 1.53, "Si172–N268": 1.71}, "broken_bonds_angstrom": {"Hf4–O137": 3.52}, "largest_move_of_a_host_atom_angstrom": {"within 5 Å": 0.91, "beyond": 0.43}, "localised_orbitals": [{"eV": 0.54, "spin": "both", "filling": 1.0, "share_on_the_near_atoms": 0.94, "largest_shares": {"N268": 0.62, "O137": 0.12}}], "included_correction_for_periodic_images_eV": 0.06, "near_atoms_angstrom": {"N268": [-0.06, -0.18, 0.04], "O137": [1.3, -0.78, 0.38], "Si172": [-0.85, -1.67, -0.3], "Hf1": [-0.54, 1.29, 1.6], "Si180": [2.21, 0.61, 0.06], "O217": [1.5, 1.68, 1.08], "O127": [0.09, -0.4, 2.64], "O258": [-2.49, 1.0, 0.64], "O229": [0.04, -2.47, -1.37], "O200": [0.16, 2.03, -2.09], "O144": [2.35, 0.87, -1.5], "O193": [-0.93, -2.56, 1.09], "O230": [-2.38, -1.58, -0.71], "O252": [-0.62, 3.0, 0.39], "Hf10": [0.96, -2.2, 2.2], "Si169": [-0.78, 3.0, -1.23], "Si177": [1.62, 1.69, -2.69], "O209": [3.66, 0.73, 0.77], "O203": [3.79, -1.68, 0.04], "O101": [2.63, -1.45, 3.23], "Hf4": [4.56, -0.95, 1.71], "O131": [-5.07, -0.69, 1.2], "O120": [4.23, 0.62, 3.18], "O126": [4.67, -2.83, 2.45]}}, "change of HSE06's formation energy in a cell of twice the area, eV": -0.02, "higher_forms_without_the_electronic_search": {"r²SCAN": [{"eV_higher": 0.34, "net_spin_moment_mu_B": 0, "new_bonds_angstrom": {"Hf1–N268": 2.14, "Si172–N268": 1.75, "O258–N268": 1.51}}, {"eV_higher": 0.62, "net_spin_moment_mu_B": 2, "new_bonds_angstrom": {"Hf1–N268": 2.28, "Si172–N268": 1.76}, "broken_bonds_angstrom": {"Hf4–O137": 2.95}}]}}, {"charge": "0", "formation_energy_eV": {"HSE06": 5.3, "HISS": 5.47, "r²SCAN": 5.22}, "in_HSE06": {"net_spin_moment_mu_B": 1, "atoms": [{"atom": "N268", "bonds_angstrom": {"Si172": 1.741, "Si180": 2.011, "Hf1": 2.223}, "bond_angles_degrees": [93.9, 123.3, 129.3], "iao_charge": -0.74}], "new_bonds_angstrom": {"Hf1–N268": 2.22, "Si172–N268": 1.74, "Si180–N268": 2.01}, "largest_move_of_a_host_atom_angstrom": {"within 5 Å": 0.32, "beyond": 0.11}, "hirshfeld_spins": {"N268": 0.73}, "hyperfine_couplings_MHz": [{"atom": "N268", "isotope": "N-14", "isotropic": 28.9, "principal_values": [-10.5, -9.7, 106.9]}, {"atom": "Si172", "isotope": "Si-29", "isotropic": 32.5, "principal_values": [28.7, 34.1, 34.8]}, {"atom": "O127", "isotope": "O-17", "isotropic": -16.0, "principal_values": [-32.6, -7.8, -7.6]}, {"atom": "O137", "isotope": "O-17", "isotropic": -11.7, "principal_values": [-31.0, -2.2, -1.9]}], "localised_orbitals": [{"eV": 0.29, "spin": "down", "filling": 1.0, "share_on_the_near_atoms": 0.8, "largest_shares": {"N268": 0.42, "O137": 0.12, "O144": 0.07}}, {"eV": 3.38, "spin": "down", "filling": 0.0, "share_on_the_near_atoms": 0.96, "largest_shares": {"N268": 0.67}}], "included_correction_for_periodic_images_eV": 0.0, "near_atoms_angstrom": {"N268": [0.0, 0.0, 0.0], "Si172": [-0.76, -1.53, -0.31], "Si180": [1.95, 0.44, 0.18], "Hf1": [-0.61, 1.35, 1.66], "O137": [2.05, -1.07, 0.84], "O217": [1.43, 1.62, 1.25], "O127": [-0.01, -0.4, 2.56], "O229": [0.17, -2.34, -1.34], "O144": [2.22, 0.72, -1.42], "O193": [-0.92, -2.43, 1.06], "O258": [-2.57, 1.03, 0.65], "O230": [-2.29, -1.52, -0.81], "O200": [0.15, 2.02, -2.07], "O252": [-0.62, 3.02, 0.4], "Hf10": [1.01, -2.18, 2.19], "Si169": [-0.78, 3.02, -1.22], "Si177": [1.62, 1.6, -2.61]}}, "change of HSE06's formation energy in a cell of twice the area, eV": 0.0}, {"charge": "−1", "formation_energy_eV": {"HSE06": 7.72, "HISS": 8.59, "r²SCAN": 6.92}, "in_HSE06": {"net_spin_moment_mu_B": 0, "atoms": [{"atom": "N268", "bonds_angstrom": {"Si172": 1.672, "Si180": 1.723, "Hf1": 2.157}, "bond_angles_degrees": [93.6, 123.4, 123.8], "iao_charge": -1.13}, {"atom": "Si180", "bonds_angstrom": {"O144": 1.637, "O137": 1.638, "O217": 1.658, "N268": 1.723}, "bond_angles_degrees": [96.9, 105.6, 107.9, 112.1, 115.2, 116.9], "iao_charge": 1.68, "iao_charge_in_the_clean_stack": 1.75}, {"atom": "O209", "bonds_angstrom": {"Hf9": 1.949, "Hf4": 1.962}, "bond_angles_degrees": [118.3], "iao_charge": -0.73, "iao_charge_in_the_clean_stack": -0.84}], "new_bonds_angstrom": {"Hf1–N268": 2.16, "Si172–N268": 1.67, "Si180–N268": 1.72}, "broken_bonds_angstrom": {"Si180–O209": 2.61}, "largest_move_of_a_host_atom_angstrom": {"within 5 Å": 0.75, "beyond": 0.11}, "localised_orbitals": [{"eV": 1.0, "spin": "both", "filling": 1.0, "share_on_the_near_atoms": 0.92, "largest_shares": {"N268": 0.6}}], "included_correction_for_periodic_images_eV": 0.06, "near_atoms_angstrom": {"N268": [-0.16, 0.03, -0.05], "Si180": [1.54, 0.3, 0.07], "Si172": [-0.84, -1.48, -0.28], "Hf1": [-0.63, 1.31, 1.62], "O217": [1.46, 1.54, 1.17], "O137": [2.13, -1.01, 0.85], "O229": [0.11, -2.3, -1.31], "O127": [0.0, -0.38, 2.63], "O144": [2.21, 0.68, -1.37], "O193": [-0.97, -2.41, 1.09], "O258": [-2.61, 1.06, 0.68], "O230": [-2.39, -1.6, -0.75], "O200": [0.24, 2.14, -2.1], "O252": [-0.61, 3.04, 0.41], "Hf10": [0.98, -2.15, 2.19], "Si169": [-0.76, 3.03, -1.21], "Si177": [1.67, 1.6, -2.58], "O209": [3.94, 1.02, 0.76], "Hf9": [3.28, 2.3, 2.08], "Hf4": [4.39, -0.79, 1.36]}}, "change of HSE06's formation energy in a cell of twice the area, eV": -0.03}], "to_add_to_HSE06's_formation_energies_eV": {"with O from amorphous SiO₂ that is in equilibrium with the element Si": -4.29}, "charges_tried_and_not_held": {"r²SCAN": {"−2": "an electron lay in the stack's own empty states, wholly or in part", "−3": "an electron lay in the stack's own empty states, wholly or in part"}}, "agreement_of_the_functionals": {"formation_energies_of_one_sign": "5 of 7"}, "run_times": ["r²SCAN relaxation in our DFT code (267 atoms): 128 s on 16 vCPUs (AMD EPYC).", "search of the defect's forms with the learned potential PET-MAD, 2 runs (267 atoms): 174 to 245 s each on 16 vCPUs (Intel Xeon).", "r²SCAN single point with a search for lower states in our DFT code (267 atoms): 174 s on 32 vCPUs (AMD EPYC).", "r²SCAN rough single points on the proposed forms in our DFT code, 6 runs (267 atoms): 61 to 525 s each on 16 vCPUs (AMD EPYC 9755, Intel Xeon 6975P-C, Intel Xeon Platinum 8488C).", "r²SCAN relaxation in our DFT code, 37 runs (267 atoms): 15 to 91 s each on one H100.", "relaxations with a learned potential, and not DFT, 12 runs (267 atoms): 8 to 23 s each on one shared H100.", "r²SCAN single point with a search for lower states in our DFT code, 9 runs (267 atoms): 19 to 40 s each on one H100.", "HSE06 relaxation in our DFT code (267 atoms): 445 s on 32 vCPUs (AMD EPYC).", "HSE06 single point with a search for lower states in our DFT code (267 atoms): 61 s on one H200.", "HSE06 relaxation in our DFT code, 17 runs (267 to 534 atoms): 20 to 276 s each on one H100.", "HSE06 single point with a search for lower states in our DFT code, 16 runs (267 atoms): 58 to 213 s each on one H100.", "HISS single point with a search for lower states in our DFT code, 7 runs (267 atoms): 82 to 165 s each on one H100.", "HISS single point with a search for lower states in our DFT code (267 atoms): 89 s on one H200.", "TASK single point with a search for lower states in our DFT code, 7 runs (267 atoms): 19 to 33 s each on one H100.", "TASK single point with a search for lower states in our DFT code (267 atoms): 20 s on one H200."]}